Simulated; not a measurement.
{"formula": "LaCO", "space_group": "C2/m", "property": "quasiparticle band gap", "method": {"name": "G₀W₀ from r²SCAN with the DFT code's correction for the incomplete basis and the self-energy's off-diagonal terms, without phonons or spin–orbit coupling, but for the values that name the coupling", "program": "The DFT code, with the basis correction and the off-diagonal terms from", "known_error": "In our tests on 3 compounds of La or Th, G₀W₀ from r²SCAN with the basis correction and the off-diagonal terms missed 3 measured band gaps by 0.4 eV on average (by 7% in the median) and by 0.6 at worst, and was always too wide. Spin–orbit coupling was included in those tests."}, "notes": ["For the gap with spin–orbit coupling, each band edge is moved as the coupling moves it in r²SCAN.", "Excitons absorb light below this gap: by some tens of meV in a covalent semiconductor, by up to several tenths of an eV in an oxide, and by 1 to 4 eV where molecular ions or separate groups, such as NO₂⁻ or VO₄³⁻, hold them.", "Coordinates of k are in the reciprocal axes of the conventional cell."], "structure": {"cell": {"a": 7.087, "b": 4.003, "c": 7.351, "beta": 95.47}, "sites": [["La", "4i", 0.184, 0, 0.2077], ["C", "4i", 0.4594, 0, 0.5718], ["O", "4i", 0.1524, 0, 0.8794]], "relaxed_in": "r²SCAN", "starting_structure": "a calculated one from the Materials Project"}, "values": {"band_gap_eV": 5.01, "gap_type": "direct, or nearly so", "valence_top_at": "zone-boundary point k = (0, 0, 0.5)", "conduction_bottom_at": "zone-boundary point k = (0, 0, 0.5)", "least_direct_gap_eV": 5.01, "numerical_error_eV": 0.26, "quasiparticle_weight_at_valence_top": 0.76, "quasiparticle_weight_at_conduction_bottom": 0.81, "gap_between_the_same_states_in_r²SCAN_eV": 3.43, "gap_between_the_same_states_with_bare_exchange_eV": 12.9, "band_gap_with_spin_orbit_eV": 5.01, "least_direct_gap_with_spin_orbit_eV": 5.01}, "ground_state": {"method": "r²SCAN", "program": "dft", "energy_above_hull_meV_per_atom": 34, "band_gap_eV": 3.39, "magnetic_order": "none"}, "notes_on_the_results": {"notes": ["Other k-points, in another valley or along a flat band, lie so near an edge in energy that whether the gap is direct is too close to tell. Taken at face value, the conduction band is about as high at Γ as at the zone-boundary point k = (0, 0, 0.5).", "On 72 k-points, with the screening and the empty bands cut off at 100 eV, G₀W₀'s gap is an unconverged 4.91 eV between the two states that form the edges with the basis correction, but before the bands mix. Extrapolating the mesh, from 24 and 72 points, changes that by 0.00 eV. The DFT code's own correction for the incomplete basis, taken from two further runs on that finer mesh, one without it and one with it and with the program's own choice of bands and screening cutoff, changes it by +0.27 eV. The self-energy's off-diagonal terms, which let the bands mix, are from one more run on that mesh, with more bands, and change the gap by −0.17 eV. The numerical error is about ±0.26 eV, mostly from the basis. The basis's share of that error isn't measured for this crystal, but is taken as 40% of the correction, and at least 0.25 eV. That of the mixing is taken as 1% of the gap.", "r²SCAN can mix the empty f levels of La with the d levels, which the off-diagonal terms can undo.", "The weights Z, the gaps between the same states and any remark on the bands' order are for the states before they mix.", "The compact f levels of La converge very slowly with the basis in GW, so where they form a band edge, the gap rests on the DFT code's correction for that basis, and may be off by a few tenths of an eV.", "Spin–orbit coupling changes r²SCAN's gap by under 0.02 eV.", "The quasiparticle equation is linearised, but for the off-diagonal terms' effect, which is the difference between its roots with and without them. The weights Z are from the runs without the basis correction.", "The DFT code gives the quasiparticle levels and their correction for the basis, and our own scripts extrapolate them in k-points and interpolate them onto a denser mesh of k-points."]}, "run_times": {"this_property": ["G₀W₀@r²SCAN quasiparticle energies with their ground state, 2 runs (6 atoms, 257 bands, 100 eV screening cutoff): 16 s (24 k-points) and 45 s (72 k-points) on 4 vCPUs (AMD EPYC).", "r²SCAN single point with band energies (6 atoms, 96 k-points, bands at 20 k-points): 7 s on 4 vCPUs (AMD EPYC).", "G₀W₀@r²SCAN quasiparticle energies without the basis correction, with their ground state (6 atoms, 72 k-points, 257 bands, 100 eV screening cutoff): 70 s on 4 vCPUs (Intel Xeon).", "G₀W₀@r²SCAN quasiparticle energies with the basis correction, with their ground state (6 atoms, 72 k-points, 189 bands, 100 eV screening cutoff): 69 s on 4 vCPUs (Intel Xeon).", "G₀W₀@r²SCAN quasiparticle energies with the basis correction and off-diagonal terms, with their ground state (6 atoms, 72 k-points, 237 bands, 100 eV screening cutoff): 4.3 min on 4 vCPUs (Intel Xeon).", "r²SCAN+SOC single point with band energies (6 atoms, 96 k-points, with a search for the band edges over many further k-points): 9 s on 16 vCPUs (AMD EPYC).", "Together these used 33 vCPU-minutes."]}}